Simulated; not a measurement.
{"material": "amorphous SiO₂/largely crystalline HfO₂ with an oxide layer of 75% Eu and 25% Ga", "family": "dipole layers between amorphous silica and largely crystalline hafnia", "design": {"dopant": "Ga", "codopant": "Eu", "share": 75}, "added_cations_1e14_per_cm2": {"Eu": 5.44, "Ga": 1.81}, "method": "Learned potentials made this structure. NEP89 quenched the two films, and PET-MAD relaxed them, and then, with every mass set to 25 u, melted the middle of the stack at 5000 K, held it at 3200 K for 4.5 ps, cooled it to 1400 K in 9 ps and then to 100 K, and relaxed it. r²SCAN in VASP at 420 eV (PAW, Γ point, dipole correction) then relaxed it for up to 12 steps, towards 0.12 eV/Å. Atoms tagged 0 stayed where the potentials put them, and those tagged 2 moved as one body. A threshold shift is the vacuum step of a blank, which is the same stack with a layer of HfO₂, less this stack's. The learned potential is poor for open 4f shells, so it melted Y in place of Eu, and only the DFT relaxation tells the two apart. There Eu is trivalent, with its 4f electrons held in the core, so their levels are left out of the gap. Our DFT code has no PAW file of Eu, Gd or Yb with 4f in the core, so VASP calculated these cells. The undoped ones are our DFT code's.", "check_against_measurements": "This method missed its check: for six elements, differences between mean shifts were 0.32 V off, where 0.25 was allowed and predicting no change gives 0.44. That supports a large change's direction, and not its size. The other quantities are unchecked. No measured shift was compared for Eu. No measured shift was compared for Ga.", "limits": "There is no silicon channel, gate metal or fixed charge, and the layer was put at the interface by hand. The potentials have no explicit long-range electrostatics. PET-MAD's energies favour large dipoles more than r²SCAN's do, so it probably exaggerates differences between layers. The slab's free faces can set its gap. The melt's height is fixed by an assumed volume for each oxide, which the added thickness mostly repeats.", "note": "This is one small glass. Its step scatters from glass to glass by 0.6 to 1.2 V, depending on the layer, so only the mean of many is a prediction. A state's shares are of its weight inside VASP's PAW spheres, and another division would give other shares.", "zero_of_the_shifts": "The blank only adds HfO₂ to HfO₂, which should shift nothing, yet its vacuum step lies 0.26 ± 0.05 V from that of the stack with no layer, for an unknown cause. So the zero of these shifts is unsure by about that much, and those from the blank were mostly more negative than the measured ones.", "threshold_shift_of_all_cells_V": {"mean": -0.338, "standard_error": 0.074, "cells": 128, "mean_from_the_stack_with_no_layer": -0.073}, "r2SCAN": {"vacuum_step_hafnia_less_silica_eV": 0.002, "slab_gap_eV": 3.987, "highest_filled_state_shares": {"O": 0.92, "Si": 0.0, "Hf": 0.05, "Eu": 0.03, "Ga": 0.0}, "lowest_empty_state_shares": {"O": 0.44, "Si": 0.17, "Hf": 0.07, "Eu": 0.19, "Ga": 0.13}, "threshold_shift_V": -0.799, "largest_force_left_eV_per_angstrom": 0.083, "dopants": {"Eu": {"effective_coordination_number": 5.35, "oxygen_bond_angstrom": 2.307, "share_of_its_oxygens_on_Si": 0.23, "share_of_its_oxygens_on_Hf": 0.77}, "Ga": {"effective_coordination_number": 3.85, "oxygen_bond_angstrom": 1.85, "share_of_its_oxygens_on_Si": 0.5, "share_of_its_oxygens_on_Hf": 0.38}}, "Si_O_Si_bridges": 43, "oxygens_on_one_Si": 10, "O_O_bonds": 0}, "structure_from_the_learned_potentials": {"cell_angstrom": [10.5, 10.5, 29.0], "elements": "O Si O O Si O O O Si O O O Si Si O O Si O O Si Si Si O O O O O O O Si Si O O Si O Si Si O Si O O O O O O O Si O O Si O Si O Si O Si O O O Si O O O Si O O Si Si O O O O O O Hf O O Hf O Hf O Hf O O Hf O O O O O O Hf O O Hf Hf O O Hf O Hf O O O O O O Hf Hf Hf O Hf O Hf Hf O Hf O O O O Hf O O O Hf Hf O O Hf O O O Hf O O Hf O O O Hf O O O O O O Eu O O O Eu O Ga O Eu Eu O Ga O Eu O Eu O", "tags": "11101001111001111000000001101101110011010000100011111010011010010000101122212222121121212211212111112211211111222112112211221221122212111222122111111111111111111111", "positions_angstrom": [[0.735, 9.289, 11.87], [10.173, 10.417, 11.336], [5.939, 6.127, 9.048], [5.727, 4.44, 7.261], [4.772, 9.089, 16.122], [9.86, 3.636, 5.861], [4.069, 10.345, 7.6], [7.402, 7.794, 10.285], [1.845, 3.116, 13.037], [6.89, 3.898, 9.655], [6.64, 3.223, 16.288], [3.89, 1.062, 5.257], [5.192, 7.603, 6.045], [6.29, 1.159, 10.599], [0.871, 4.98, 9.976], [3.215, 5.841, 9.174], [1.626, 6.183, 9.204], [2.062, 2.992, 5.61], [9.553, 6.292, 6.019], [6.739, 4.906, 8.418], [4.602, 10.347, 6.054], [10.162, 10.208, 6.487], [0.714, 2.523, 7.797], [4.682, 3.587, 5.173], [3.867, 2.398, 7.516], [5.668, 8.298, 12.414], [10.154, 6.285, 16.396], [0.279, 1.008, 5.69], [9.056, 2.546, 9.013], [8.443, 8.614, 9.325], [3.622, 2.554, 5.896], [1.449, 7.585, 9.996], [5.198, 1.661, 11.676], [6.032, 8.478, 10.83], [6.201, 0.14, 6.222], [4.479, 6.776, 8.889], [1.196, 7.751, 11.604], [0.28, 1.114, 10.341], [4.22, 1.172, 8.542], [3.34, 0.982, 9.906], [7.399, 4.626, 5.285], [4.439, 8.884, 5.347], [8.222, 4.952, 7.732], [5.248, 6.187, 5.25], [5.749, 1.383, 9.087], [1.017, 6.368, 7.726], [5.783, 4.693, 5.668], [9.318, 7.638, 8.355], [0.103, 6.532, 11.926], [0.013, 4.989, 11.361], [2.56, 7.534, 12.424], [3.622, 1.28, 11.504], [9.426, 0.483, 12.675], [8.778, 4.847, 6.185], [6.433, 10.071, 10.858], [7.301, 9.563, 6.725], [8.658, 9.953, 5.946], [0.6, 3.929, 12.408], [6.075, 9.98, 15.721], [10.303, 7.266, 7.11], [7.653, 1.922, 11.031], [10.142, 0.188, 8.041], [4.367, 7.405, 7.416], [8.23, 3.218, 10.222], [7.586, 9.566, 8.327], [0.325, 8.695, 6.457], [10.347, 1.604, 8.808], [0.586, 2.57, 6.182], [9.036, 4.365, 11.039], [6.732, 8.081, 6.322], [9.222, 9.54, 10.368], [4.704, 8.027, 9.983], [8.734, 9.429, 21.813], [5.234, 6.706, 22.012], [1.735, 8.18, 23.398], [10.444, 8.063, 19.919], [3.476, 1.784, 23.821], [10.481, 0.344, 22.291], [5.227, 4.177, 21.815], [10.481, 5.593, 22.298], [1.36, 1.656, 13.578], [5.236, 8.18, 23.402], [1.526, 2.539, 18.025], [2.875, 2.659, 11.87], [6.982, 0.342, 22.299], [0.511, 10.361, 15.413], [6.98, 1.782, 23.827], [10.431, 2.759, 20.018], [10.484, 9.475, 23.765], [1.732, 6.706, 22.01], [1.606, 5.054, 17.964], [8.602, 3.75, 19.732], [1.731, 1.456, 22.006], [8.947, 10.401, 17.947], [8.728, 2.929, 23.402], [1.76, 9.08, 19.663], [6.73, 8.146, 19.475], [8.774, 7.766, 18.067], [10.415, 1.317, 18.573], [3.683, 2.828, 19.265], [1.728, 2.928, 23.399], [6.987, 9.476, 23.775], [0.036, 3.086, 15.512], [8.567, 8.548, 14.542], [3.484, 7.036, 23.821], [3.767, 4.896, 16.351], [7.038, 5.878, 16.343], [5.252, 3.97, 19.787], [10.05, 1.336, 14.532], [1.73, 3.911, 19.669], [10.48, 1.781, 23.823], [3.482, 5.593, 22.296], [8.733, 6.706, 22.011], [3.283, 1.114, 18.111], [2.1, 3.714, 16.205], [8.731, 1.459, 22.009], [0.014, 6.514, 18.463], [3.634, 8.193, 19.608], [3.486, 9.478, 23.773], [10.485, 7.034, 23.826], [0.141, 5.305, 20.137], [8.674, 9.234, 19.65], [5.239, 9.427, 21.816], [5.232, 1.455, 22.013], [6.843, 2.815, 19.49], [8.735, 8.18, 23.399], [6.981, 5.591, 22.3], [7.034, 5.363, 20.186], [8.724, 5.199, 18.338], [3.481, 0.342, 22.296], [6.972, 4.224, 23.776], [1.738, 9.427, 21.812], [1.537, 0.026, 18.265], [5.228, 2.93, 23.401], [7.072, 0.015, 20.231], [10.334, 0.091, 20.191], [5.25, 9.555, 19.71], [8.722, 4.179, 21.818], [6.986, 7.032, 23.827], [1.728, 4.177, 21.816], [7.08, 6.528, 18.322], [10.474, 4.224, 23.772], [3.477, 4.227, 23.773], [5.274, 0.516, 18.284], [5.39, 5.284, 18.275], [3.54, 9.99, 16.733], [3.13, 1.984, 16.163], [8.829, 4.429, 16.29], [3.957, 8.811, 14.67], [3.401, 0.158, 20.123], [8.196, 1.055, 15.134], [7.121, 1.28, 17.191], [3.396, 10.5, 12.525], [3.906, 8.637, 12.844], [2.432, 3.962, 14.243], [3.442, 6.546, 18.114], [7.327, 9.942, 13.866], [1.558, 7.762, 18.008], [5.584, 4.685, 16.407], [8.95, 2.62, 17.88], [2.616, 0.24, 14.846], [5.064, 7.844, 17.108], [9.772, 8.507, 16.162], [3.393, 5.257, 20.134]]}, "structure_after_r2SCAN": {"cell_angstrom": [10.5, 10.5, 29.0], "elements": "O Si O O Si O O O Si O O O Si Si O O Si O O Si Si Si O O O O O O O Si Si O O Si O Si Si O Si O O O O O O O Si O O Si O Si O Si O Si O O O Si O O O Si O O Si Si O O O O O O Hf O O Hf O Hf O Hf O O Hf O O O O O O Hf O O Hf Hf O O Hf O Hf O O O O O O Hf Hf Hf O Hf O Hf Hf O Hf O O O O Hf O O O Hf Hf O O Hf O O O Hf O O Hf O O O Hf O O O O O O Eu O O O Eu O Ga O Eu Eu O Ga O Eu O Eu O", "tags": "11101001111001111000000001101101110011010000100011111010011010010000101122212222121121212211212111112211211111222112112211221221122212111222122111111111111111111111", "positions_angstrom": [[0.691, 9.26, 11.902], [10.139, 10.396, 11.337], [5.938, 6.126, 9.044], [5.727, 4.44, 7.261], [4.597, 8.887, 16.128], [9.86, 3.636, 5.861], [4.069, 10.345, 7.6], [7.392, 7.782, 10.266], [1.696, 2.944, 12.998], [6.859, 3.874, 9.63], [6.32, 2.99, 16.186], [3.89, 1.062, 5.257], [5.192, 7.603, 6.045], [6.269, 1.135, 10.613], [0.844, 4.976, 9.956], [3.207, 5.855, 9.184], [1.613, 6.184, 9.209], [2.062, 2.992, 5.61], [9.553, 6.292, 6.019], [6.739, 4.906, 8.418], [4.602, 10.347, 6.054], [10.162, 10.208, 6.487], [0.714, 2.523, 7.797], [4.682, 3.587, 5.173], [3.867, 2.398, 7.516], [5.635, 8.195, 12.373], [9.845, 6.043, 16.315], [0.279, 1.008, 5.69], [9.038, 2.528, 9.0], [8.438, 8.603, 9.317], [3.622, 2.554, 5.896], [1.392, 7.581, 9.997], [5.155, 1.616, 11.672], [6.02, 8.454, 10.816], [6.201, 0.14, 6.222], [4.479, 6.776, 8.889], [1.122, 7.717, 11.604], [0.256, 1.101, 10.346], [4.22, 1.172, 8.542], [3.326, 0.948, 9.882], [7.399, 4.626, 5.285], [4.439, 8.884, 5.347], [8.222, 4.952, 7.732], [5.248, 6.187, 5.25], [5.746, 1.359, 9.091], [1.017, 6.368, 7.726], [5.783, 4.693, 5.668], [9.318, 7.638, 8.355], [0.025, 6.501, 11.911], [-0.03, 4.963, 11.333], [2.479, 7.43, 12.408], [3.588, 1.185, 11.494], [9.278, 0.408, 12.612], [8.778, 4.847, 6.185], [6.423, 10.045, 10.889], [7.301, 9.563, 6.725], [8.658, 9.953, 5.946], [0.548, 3.86, 12.325], [5.867, 9.832, 15.734], [10.303, 7.266, 7.11], [7.62, 1.918, 11.024], [10.142, 0.188, 8.041], [4.367, 7.405, 7.416], [8.199, 3.199, 10.203], [7.586, 9.566, 8.327], [0.325, 8.695, 6.457], [10.347, 1.604, 8.808], [0.586, 2.57, 6.182], [8.985, 4.365, 11.002], [6.732, 8.081, 6.322], [9.246, 9.509, 10.331], [4.692, 8.042, 9.952], [8.414, 9.109, 21.703], [4.915, 6.386, 21.902], [1.416, 7.86, 23.288], [10.11, 7.752, 19.842], [3.157, 1.464, 23.712], [10.162, 0.024, 22.182], [4.908, 3.857, 21.706], [10.162, 5.273, 22.189], [1.132, 1.48, 13.434], [4.917, 7.859, 23.293], [1.235, 2.251, 17.972], [2.798, 2.523, 11.883], [6.663, 0.022, 22.189], [0.312, 10.186, 15.348], [6.661, 1.462, 23.717], [10.13, 2.458, 19.951], [10.165, 9.155, 23.655], [1.413, 6.386, 21.9], [1.265, 4.77, 17.883], [8.324, 3.497, 19.628], [1.412, 1.136, 21.896], [8.695, 10.122, 17.863], [8.409, 2.609, 23.293], [1.404, 8.808, 19.582], [6.436, 7.843, 19.456], [8.444, 7.499, 17.999], [10.133, 1.038, 18.506], [3.393, 2.564, 19.163], [1.409, 2.608, 23.29], [6.668, 9.156, 23.666], [-0.123, 2.877, 15.439], [8.382, 8.456, 14.408], [3.165, 6.716, 23.712], [3.454, 4.678, 16.299], [6.702, 5.671, 16.247], [4.959, 3.696, 19.691], [9.867, 1.156, 14.486], [1.414, 3.622, 19.589], [10.162, 1.461, 23.713], [3.163, 5.273, 22.187], [8.414, 6.386, 21.901], [2.987, 0.82, 18.083], [1.832, 3.452, 16.188], [8.412, 1.139, 21.9], [-0.333, 6.227, 18.378], [3.283, 7.943, 19.541], [3.167, 9.158, 23.664], [10.166, 6.713, 23.716], [-0.214, 4.984, 20.029], [8.362, 8.943, 19.569], [4.92, 9.106, 21.707], [4.913, 1.135, 21.903], [6.553, 2.559, 19.32], [8.416, 7.86, 23.29], [6.662, 5.271, 22.19], [6.721, 5.056, 20.095], [8.388, 4.947, 18.236], [3.162, 0.022, 22.186], [6.653, 3.904, 23.667], [1.419, 9.107, 21.703], [1.232, -0.251, 18.182], [4.909, 2.61, 23.292], [6.769, -0.278, 20.111], [10.045, -0.224, 20.096], [4.941, 9.232, 19.62], [8.404, 3.858, 21.709], [6.667, 6.712, 23.718], [1.41, 3.857, 21.706], [6.756, 6.282, 18.233], [10.155, 3.904, 23.663], [3.158, 3.907, 23.664], [4.95, 0.228, 18.252], [5.098, 5.011, 18.196], [3.281, 9.696, 16.692], [2.879, 1.731, 16.143], [8.503, 4.151, 16.148], [3.879, 8.569, 14.636], [3.079, -0.123, 20.034], [8.004, 0.999, 15.056], [6.824, 1.074, 17.226], [3.406, 10.365, 12.462], [3.869, 8.481, 12.815], [2.262, 3.721, 14.249], [3.114, 6.292, 18.032], [7.081, 9.879, 13.796], [1.184, 7.513, 17.92], [5.269, 4.453, 16.323], [8.714, 2.387, 17.803], [2.437, 0.024, 14.769], [4.914, 7.675, 17.156], [9.555, 8.314, 16.125], [3.075, 4.959, 20.037]]}, "run_times": ["melt and quench of 2 cells with the learned potential PET-MAD, 64 runs (164 atoms): 2,820 to 4,438 s each on 4 vCPUs (AMD EPYC, Intel Xeon).", "r²SCAN relaxation in VASP, 128 runs (164 atoms): 998 to 4,667 s each on 16 vCPUs (AMD EPYC, Intel Xeon).", "HSE06 single point in VASP, 4 runs (164 atoms): 1,735 to 1,908 s each on 16 vCPUs (AMD EPYC, Intel Xeon)."]}